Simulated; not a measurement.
{"formula": "Cs4K3NaF8", "space_group": "R-3m", "property": "orbital make-up of the electronic states", "method": {"name": "r²SCAN, with Löwdin's projections of the states", "program": "our DFT code", "known_error": "In our tests on 61 crystals, our DFT code and VASP agreed within 0.05 eV on a centre and 1 point on a share nine times in ten, but another choice of orbitals often changes a share by 10 to 60% of itself, and typically moves a centre by 0.1 eV, or by 0.3 for an early metal's d and 0.7 for a metal's p."}, "notes": ["Our DFT code projects the states on free atoms' orbitals, made orthogonal by Löwdin's method, and our own script averages over energy, so counts and shares are approximate.", "A shell's centre is the mean energy of the middle 80% of its filled states, over all its element's atoms, and its marks are the means around their 10% and 90% points. Its count includes its share of the bonds, so a formally empty shell has one too.", "What a shell has below the lowest energy that is counted, as in the 2s bands of N, O and F, is left out, so its count can be short.", "Energies are from the valence-band top, and states are counted down to −12 eV, or −17 for Cs 5p and K 3p. A shell may have gaps between its marks, so its centre is a mean and needn't be a level. Weight in a distant band can pull a mark far out, and the centre too.", "The shares of the highest filled and the lowest empty state are means over any states that are degenerate with them. Those within 0.3 eV can differ, since a flatter band nearby can outweigh that state.", "The empty d shell of Cs isn't projected on, so the other atoms' shares take in part of that weight.", "These states are calculated without spin–orbit coupling, which would split Cs 5p.", "The remaining notes are on the crystal's structure and ground state.", "The gap of a halide in r²SCAN is typically 25 to 35% too narrow, by our tests."], "caution": "Some of these results are doubtful; see the notes after them.", "structure": {"cell": {"a": 7.871, "c": 19.567}, "sites": [["Cs", "3a", 0, 0, 0], ["Cs", "9e", 0.5, 0, 0], ["K", "9d", 0.5, 0, 0.5], ["Na", "3b", 0, 0, 0.5], ["F", "6c", 0, 0, 0.2386], ["F", "18h", 0.16, 0.84, 0.5702]], "relaxed_in": "r²SCAN", "starting_structure": "a calculated one from the Alexandria database"}, "values": {"filled_shells": {"Cs 5p": {"electrons_per_atom": 5.9, "centre_eV": -5.4, "lower_mark_eV": -6.2, "upper_mark_eV": -4.4}, "K 3p": {"electrons_per_atom": 6.0, "centre_eV": -9.89, "lower_mark_eV": -10.0, "upper_mark_eV": -9.8}, "F 2p": {"electrons_per_atom": 5.8, "centre_eV": -0.42, "lower_mark_eV": -0.8, "upper_mark_eV": -0.1}}, "shares_within_0.3_eV_of_the_valence_band_top_percent": {"F 2p": 94, "the rest": 6}, "shares_within_0.3_eV_of_the_conduction_band_bottom_percent": {"F 2p": 2, "the rest": 98}, "shares_of_the_highest_filled_state_percent": {"F 2p": 93, "the rest": 7}, "shares_of_the_lowest_empty_state_percent": {"the rest": 100}}, "ground_state": {"method": "r²SCAN", "program": "our DFT code", "energy_above_hull_meV_per_atom": 57, "magnetic_order": "none"}, "notes_on_the_results": {"notes": ["The highest energy at which Cs 5p holds most of the states is −4.63 eV, and the next band begins 3.60 eV above that. The highest energy at which K 3p holds most of the states is −9.73 eV, and the next band begins 3.25 eV above that.", "The rest of the states lies in shells that aren't named, such as most elements' outer s, or in no orbital, as between the atoms. At the conduction-band bottom it is so large that the named shells are a poor description. Most metals' empty p shells aren't projected on, so their neighbours' counts and shares take in part of that weight."]}, "run_times": {"this_property": ["Our DFT code, r²SCAN single point with density of states (16 atoms, 4×4×4 k-mesh, 9×9×9 k-mesh for the density of states): 27 s on 16 vCPUs (Intel Xeon)."]}}